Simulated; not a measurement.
{"film": "amorphous In–Sn–Zn oxide (In:Sn:Zn = 1:1:1)", "defect": "one added H", "series": "Added H atoms in amorphous In–Sn–Zn oxide (In:Sn:Zn = 1:1:1), from site to site", "method": "Plane-wave PAW DFT in our DFT code, at the one k-point (¼, ¼, ¼) and at the film's own fixed lattice. r²SCAN found the structures, with the middle of a smooth cutoff at 330 eV in the searches and then at 540 eV. HSE06, DD-PBE0 and HISS are single points at those structures, at 510 eV. DD-PBE0 has 1/ε∞ = 0.256 of exact exchange, by the film's calculated ε∞, and HISS is a double range-separated hybrid. An even number of electrons was relaxed without spin, and then tested for a lower magnetic state in r²SCAN, but in the hybrids only at saddles with a narrow gap. \"HSE06, relaxed\" is no single point, but has each structure converged again in HSE06. At each charge DFT relaxed starting structures about the site, and for a full shell that stayed there a learned potential proposed more. The lowest form at the site was taken, which needn't be the lowest in the cell. Where hops were searched, it then settled, step by step, into any lower minimum that it reaches with its electrons kept, either over less than 0.2 eV or, if that minimum is no hop away, by a way no higher than its lowest hop. Values are for the settled form unless they say otherwise. H was searched throughout one sphere, of radius 3.5 Å about an O, so its forms lie at different places. At +1 it's a hydroxyl. At −1 it was searched as H⁻ on metal, and separately as a hydroxyl beside two electrons that metals trap within 4.2 Å of the H, and a level takes the lower of those in each method unless it says otherwise. That second search mostly began by drawing two metals together as the O between them made way, or by making room for a lone pair on any Sn, Sb or Ge. It had no learned potential, hops or settling, so how fast its form arises is unknown, and charge 0 wasn't started from it. A formation energy has the Fermi level at the conduction edge, counts O from ½O₂ and H from ½H₂ at rest, and has Kumagai and Oba's correction for a charge's images. A level (q/q′) is the Fermi level at which those charges tie. Levels are counted from the same method's conduction edge in the perfect cell, with its atoms at rest, so a negative one is in the gap and a positive one in the band. That edge is at Γ, from a 2×2×2 mesh. Electrons that spread over more than a quarter of the atoms are the band's, and give no value. Atoms' shares and charges, lengths and harmonic wavenumbers are r²SCAN's. A free energy adds the ideal gas and three modes for each atom that comes or goes, and no other change in the film's vibrations or edges. To see whether the glass itself had relaxed, each full shell's form was undone, with any missing O put back in the best of up to 25 holes. A form one hop away wasn't, and may include such a gain. It's the end of one of the lowest few hops, and others may end lower. A metal counts as bonded to O and to H within 2.65 and 2.45 Å for In, 2.6 and 2.35 Å for Sn and 2.5 and 2.25 Å for Zn. A bond to O is broken or made if it passes that by 0.15 Å on both sides. Coordinates are in Å from the O, the vacant site, the H or the middle of two H.", "film's_making": "The film is modelled by 6 cubic and periodic cells of 150 atoms, with no surface and no hydrogen of their own. They're fully oxidised (In at +3, Sn at +4, Zn at +2), so no cation dopes them, and they have no carriers. A learned potential cooled each from a melt, at 30 K/ps from 1,900 to 700 K, at no pressure. Its cations began mixed at random, and cells so small can't show whether they would separate. 1 more of this film's cells was dropped for beginning to crystallise. r²SCAN relaxed the cells to zero pressure, though a cube keeps a shear stress, mostly of 1 to 2 GPa, and aged them: it put a vacancy (neutral, and +2) or a proton at each O, or a hydride beside each metal atom, relaxed, undid that and relaxed again, and kept forms that were over 0.04 eV lower with no O–O or metal–metal bond. A wider search can still find lower ones. A sputtered or ALD film isn't made so, and its structure may differ.", "known_errors": "A random sample of defects was repeated, across some tens of amorphous oxides of In or Sn with various other cations. At the same structures, 34 r²SCAN levels differed in VASP by 0.03 eV, and 70 formation energies by 0.05 (root mean squares; 2 and 4% of the gap). From each method's conduction edge, 136 levels lay on average 0.53 eV higher in r²SCAN than in the RPA with G₀W₀'s edge, and 0.38 higher in HSE06 (20 and 14% of G₀W₀'s gap). DD-PBE0's and HISS's differed from the RPA's by 2 and 4% of it (root mean squares), though their gaps are 19 and 23% wider. None of those was a one-electron level, or that of a hydroxyl's own search. At 16 sites in ten oxides with other cations than In, Ga and Zn, about 50% more starts were added to r²SCAN's search for a hydroxyl at −1. Fourteen kept their energy within 0.05 eV. One came out 0.09 eV higher, and one 0.74 lower, which lowers its level by about a third of r²SCAN's gap. The following tests are of the same methods in amorphous In–Ga–Zn oxides. At 34 sites r²SCAN's search was repeated with twice the effort and another seed. Of their 60 forms, 49 kept their energy within 0.05 eV. Seven came out lower, by up to 0.4 eV (about 30% of r²SCAN's gap), and four higher, by up to 0.75. Forms in five compositions were relaxed again in cells eight times as large, in r²SCAN at the lower cutoff and with no new search. Some bare vacancies then gave their electrons to the band, and fell by 0.4 to 1.5 eV (30% of r²SCAN's gap or more), so the small cell can hold forms that a film wouldn't. They were all three neutral ones whose filled level lay within 0.3 eV of the conduction edge, three of 13 from there to 0.7, and seven of nine at +1 within 0.6, but none of 13 deeper forms. With electrons kept at the defect, 39 levels moved by 0.05 eV (root mean square; 4% of that gap), and 81 formation energies by 0.06, but 20 others, in which more than five atoms move over 0.5 Å, by 0.18 (15%). Those tests were made before the hydroxyl was searched at −1. With about twice the starts its energy stayed within 0.05 eV at 17 of 24 sites, fell at six, by up to 0.3 eV (about 25% of r²SCAN's gap), and rose at one, by 0.4. A site then also starts from the whole cell's other minima, which lowered about one in eight, by a median of 0.3 eV and up to 1.2. Others may be missed by as much. In cells eight times as large, 20 forms with two electrons trapped beside one H were relaxed again too. Five of the nine whose filled level lay over r²SCAN's conduction edge or within 0.3 eV of it gave them to the band, but none of 11 deeper ones. With their electrons kept, their levels moved by 0.05 eV (root mean square; 3% of r²SCAN's gap). With the hydroxyl, 13 r²SCAN levels differed in VASP by 0.02 eV (2% of the gap), and 11 lay on average 0.57 eV over the RPA's, HSE06's 0.36 over, DD-PBE0's 0.04 under and HISS's 0.06 over (19, 12, 1 and 2% of G₀W₀'s gap). The correction for images puts its whole charge at the H, which by a model of two point charges lowers its level by about 0.02 eV.", "lab_check": "Nothing that this method gives for defects in this film has been checked against measurements. Against six measured amorphous oxides with Sn or Mg, HSE06's gaps were on average 31% too narrow, and HISS's and DD-PBE0's 12 and 15% off (root mean squares). What follows is of the same method in oxides of In, Ga and Zn alone. We found no measured thermodynamic level or formation energy of this defect in an amorphous film, so those and their trends with composition are unchecked. r²SCAN and HSE06 make H a shallow donor in crystalline ZnO, In₂O₃ and β-Ga₂O₃, as H or muonium is observed to be, while DD-PBE0 and HISS put its (+1/−1) level 0.3 eV under β-Ga₂O₃'s conduction edge. In dense amorphous InGaZnO₄ each method makes the lowest H⁺ stabler than the lowest H⁻ up to the conduction edge, in all eight cells, and in HSE06 no neutral atom was stable at any of 58 sites, as measured carriers and muons imply. A hydroxyl beside two trapped electrons, which was searched after that check, is stabler than the cell's lowest H⁺ at the edge in one of them in DD-PBE0 and HISS, and in none in r²SCAN or HSE06. With no bar set, H⁻'s filled level there (at the 50 or so sites where it stood out from the valence band) was on average 27% shallower in HSE06 than a measured state that grows with H but may be OH's, and 3 to 6% deeper in HISS and DD-PBE0. Five of hydrogen's harmonic wavenumbers in crystalline ZnO and In₂O₃ were 5.3% from measured ones in r²SCAN (root mean square, with the stretches' anharmonicity taken out), which just misses our bar of 5%. HSE06's gap of amorphous InGaZnO₄ is 21% under measured ones, and DD-PBE0's and HISS's are 8 to 9% over.", "cell": {"atoms": "In20 Sn20 Zn20 O90", "side_Å": 12.47, "film's_density_g/cm³": 6.49}, "site": "cell 5, site 117, an O that was chosen at random, apart from its cell's others", "cell's_gap_eV": {"r²SCAN": 1.17, "HSE06": 2.24, "DD-PBE0": 2.99, "HISS": 3.19, "HSE06, relaxed": 2.33}, "calculated_static_permittivity_in_the_correction": 15.0, "charges": [{"charge": "+1", "starting_structures": "57, of which 7 went to another place or bonding", "hydrogen_is": "a hydroxyl", "hydrogen": [{"nearest_O_Å": 1.025, "next_O_Å": 1.5, "between_those_O_Å": 2.52, "nearest_O's_metals": "Zn at 1.96 Å (4 O), In at 2.08 Å (6 O), In at 2.24 Å (6 O)", "Bader_charge_e": 0.63}], "from_the_chosen_site_Å": 2.73, "film's_change": {"furthest_move": "O by 0.38 Å", "bonds_made": "1 Zn–O"}, "atoms_within_3.5_Å_xyz": "H 0.00 0.00 0.00; O -0.25 -0.11 -0.99; O 0.42 0.33 1.40; Zn -0.25 1.80 -1.44; Zn 0.34 -1.60 1.74; In -1.79 -1.50 -1.15; O 2.60 -0.07 -0.77; O -1.35 -2.13 1.00; O -2.52 0.59 0.88; Sn 2.34 1.16 0.85; O 1.26 2.48 -0.33; In 1.39 -0.68 -2.40; Sn -1.24 1.23 2.36; O 0.91 1.43 -3.00", "H's_wavenumbers_cm⁻¹": [2538, 1289, 1123], "formation_energy_eV": {"r²SCAN": -1.32, "HSE06": -1.21, "DD-PBE0": -0.89, "HISS": -0.92, "HSE06, relaxed": -1.17}, "of_which_the_images'_correction_in_r²SCAN_eV": 0.1, "a_lower_form_one_hop_away": {"hop": "the proton moves to another O", "barrier_in_r²SCAN_eV": 1.3, "formation_energy_eV": {"r²SCAN": -1.4, "HSE06": -1.32, "DD-PBE0": -1.0, "HISS": -1.06, "HSE06, relaxed": -1.31}}, "to_add_for_a_free_energy_eV": {"for its H, against 0.05 bar of H₂": {"100 °C": 0.43, "250 °C": 0.55}}}, {"charge": "0", "searched_without": "any start from the hydroxyl beside trapped electrons, which with one electron may be a form too, and the lowest", "starting_structures": "2, of which 1 trapped their charge elsewhere in the film and 1 gave electrons to the conduction band", "no_form": "r²SCAN found none here, and the hybrids weren't tried."}, {"charge": "−1", "searched_as": "H⁻ on metal", "starting_structures": "45, of which 4 went to another place or bonding and 21 gave electrons to the conduction band", "hydrogen_is": "H on metal", "hydrogen": [{"nearest_O_Å": 2.547, "its_metals": "Sn at 1.79 Å (4 O)", "Bader_charge_e": -0.42}], "from_the_chosen_site_Å": 3.14, "film's_change": {"furthest_move": "O by 2.25 Å", "move_over_0.5_Å": "5 O and 1 In", "bonds_broken": "1 In–O, 1 Sn–O and 3 Zn–O", "bonds_made": "3 In–O and 2 Zn–O"}, "atoms_within_3.5_Å_xyz": "H 0.00 0.00 0.00; Sn 0.16 -0.63 -1.67; Zn -0.84 -0.24 2.11; O -1.53 0.44 -1.99; O 1.62 -1.80 -0.82; Zn 1.80 1.25 1.38; O 0.50 2.61 0.88; O -0.67 -2.05 1.90; O -2.40 0.68 1.50; O 3.00 0.63 -0.01; Zn -1.47 2.45 1.21; O 0.71 0.56 2.98; In 1.04 -2.88 1.01; In -3.06 0.84 -0.61; O 1.31 0.34 -2.99; O -0.40 -2.43 -2.48", "H's_wavenumbers_cm⁻¹": [1539, 835, 510], "formation_energy_eV": {"r²SCAN": 1.56, "HSE06": 1.42, "DD-PBE0": 1.08, "HISS": 1.02, "HSE06, relaxed": 1.38}, "of_which_the_images'_correction_in_r²SCAN_eV": 0.04}, {"charge": "−1", "searched_as": "a hydroxyl beside two trapped electrons", "starting_structures": "134, of which 16 went to another place or bonding, 95 gave electrons to the conduction band and 4 trapped their charge elsewhere in the film. The structure given was relaxed from a minimum of another search in this cell", "hydrogen_is": "a hydroxyl", "hydrogen": [{"nearest_O_Å": 0.972, "next_O_Å": 2.2, "between_those_O_Å": 3.16, "nearest_O's_metals": "Zn at 2.03 Å (4 O), Sn at 2.26 Å (6 O), In at 2.27 Å (6 O)", "Bader_charge_e": 0.57}], "trapped_electrons": {"of_the_highest_filled_level": "In with 4 O has 20% (and gains 0.66 e), In with 4 O has 11% (and gains 0.33 e)", "closest_of_those_metals": "In–In at 2.99 Å, against 3.66 in the perfect film"}, "from_the_chosen_site_Å": 3.38, "film's_change": {"furthest_move": "O by 1.47 Å", "move_over_0.5_Å": "2 O", "bonds_broken": "1 In–O", "bonds_made": "1 Zn–O"}, "atoms_within_3.5_Å_xyz": "H 0.00 0.00 0.00; O -0.86 -0.25 0.39; O 1.90 0.24 -1.08; Zn -0.38 -1.91 1.46; O 0.57 1.88 1.52; Zn 0.61 0.43 -2.51; Sn 2.25 1.16 0.65; Sn -1.22 0.98 2.25; In -2.27 -0.98 -1.23; O 2.18 -0.62 1.66; O -0.24 -0.54 3.06; O 0.12 2.30 -2.24; Zn -1.32 2.79 -0.99; O -1.11 -0.47 -3.02; O 0.90 -3.10 0.73; O -2.28 2.23 1.03; O -1.72 -2.84 -0.48; O -2.64 1.26 -1.71", "H's_wavenumbers_cm⁻¹": [3599, 917, 704], "trapped_electrons'_Kohn–Sham_level_eV": {"r²SCAN": 0.24, "HSE06": -0.17, "DD-PBE0": -0.83, "HISS": -0.55}, "formation_energy_eV": {"r²SCAN": 1.18, "HSE06": 1.12, "DD-PBE0": 0.81, "HISS": 1.02}, "of_which_the_images'_correction_in_r²SCAN_eV": 0.07, "to_add_for_a_free_energy_eV": {"for its H, against 0.05 bar of H₂": {"100 °C": 0.44}}, "relaxed_at_+1,_in_r²SCAN_at_the_lower_cutoff": {"over_the_form_given_at_+1_eV": 0.48, "film's_furthest_atom_from_its_first_place_Å": 0.18}}], "level_(+1/−1)_from_the_conduction_edge_eV": {"r²SCAN": 1.25, "HSE06": 1.17, "DD-PBE0": 0.85, "HISS": 0.97}, "that_level_with_each_form_at_−1_eV": {"searched as H⁻ on metal": {"r²SCAN": 1.44, "HSE06": 1.32, "DD-PBE0": 0.99, "HISS": 0.97, "HSE06, relaxed": 1.28}, "searched as a hydroxyl beside two trapped electrons": {"r²SCAN": 1.25, "HSE06": 1.17, "DD-PBE0": 0.85, "HISS": 0.97}}, "that_level_with_the_lower_forms_one_hop_away_eV": {"r²SCAN": 1.29, "HSE06": 1.22, "DD-PBE0": 0.91, "HISS": 1.04}, "stable_charge_at_the_conduction_edge,_before_any_hop": {"r²SCAN": "+1", "HSE06": "+1", "DD-PBE0": "+1", "HISS": "+1"}, "those_methods_agree_on_it": true, "notes": ["In the second form at −1, in r²SCAN and HSE06, the highest filled level lies over the conduction edge or within 0.3 eV of it, so in a larger cell the band may take its electrons.", "In the second form at −1, relaxing in HSE06 led to another structure, with a move of 0.7 Å, so that has no value."], "note_on_the_runs": "A run of rough relaxations has up to four, with the time of all and the steps of the longest.", "run_times": ["rough r²SCAN relaxations of a search, in our DFT code, 71 runs (150 to 151 atoms): 109 to 1,632 s each on 4 vCPUs (AMD EPYC, AMD EPYC 9755, Intel Xeon).", "relaxations with a learned potential, and not DFT, 2 runs (151 atoms): 6 to 9 s each on one shared H100.", "r²SCAN relaxation and single point, in our DFT code, 4 runs (150 to 151 atoms): 136 to 259 s each on 8 vCPUs (AMD EPYC, Intel Xeon).", "single points in HSE06, DD-PBE0, HISS, with the search for lower states, in our DFT code, 4 runs (150 to 151 atoms): 36 to 67 s each on one H100.", "HSE06 relaxation and single point, in our DFT code (151 atoms): 324 s on 16 vCPUs (AMD EPYC).", "r²SCAN force constants by finite differences, in our DFT code, 3 runs (151 atoms): 274 to 384 s each on 8 vCPUs (AMD EPYC, Intel Xeon).", "HSE06 relaxation and single point, in our DFT code, 3 runs (150 to 151 atoms): 21 to 40 s each on one H100.", "the molecule H₂ in each method, in our DFT code (2 atoms): 73 s on one H200.", "single points in r²SCAN, HSE06, DD-PBE0, HISS, with the search for lower states, in our DFT code (150 atoms): 4,268 s on 32 vCPUs (Intel Xeon).", "single points in HSE06, with the search for lower states, in our DFT code (150 atoms): 640 s on 32 vCPUs (AMD EPYC)."]}